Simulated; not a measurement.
{"formula": "PtIn6Si2O9", "space_group": "Fm-3m", "property": "Seebeck coefficient against doping and temperature", "of": {"carriers": "electrons"}, "method": {"name": "Boltzmann equation at a constant relaxation time, on r²SCAN's bands with spin–orbit coupling", "program": "The DFT code and BoltzTraP2 26.3.1", "known_error": "In our only tests with gaps over 1 eV in r²SCAN, on three oxides and TiCoSb, whose gaps reach 2.2 eV, it fell short of all 14 measured coefficients, typically by a third."}, "notes": ["BoltzTraP2 interpolated the bands from 57 k-points that symmetry leaves distinct, and misses further points near the edges by about 1 meV.", "Each mass is that of one parabolic band with as many electrons and the same conductivity or Seebeck coefficient.", "While one sign of carrier conducts, the coefficient depends on how the relaxation time changes with energy, and not on its length. The second set of values has scattering in proportion to the density of states, which in doped crystals missed measurements by more, nearly always falling short, and sometimes had the wrong sign.", "The highest power factor is sought among the dopings of 10¹⁷ to 10²¹ per cm³ that give the coefficient the carriers' own sign, and leave the Fermi level within 0.5 eV of the gap.", "Doping only moves the Fermi level in the static crystal's bands, which is crude at 10²¹ per cm³. Phonon drag and polarons are left out, and whether the crystal can be so doped or so heated isn't calculated.", "The remaining notes are on the crystal's structure and ground state.", "The gap of an oxide of Zn, Cd, In or tetravalent Sn in r²SCAN is often half the real one."], "structure": {"cell": {"a": 9.959}, "sites": [["Pt", "4a", 0, 0, 0], ["In", "24e", 0.2607, 0, 0], ["Si", "8c", 0.25, 0.25, 0.25], ["O", "4b", 0.5, 0.5, 0.5], ["O", "32f", 0.3451, 0.3451, 0.3451]], "relaxed_in": "r²SCAN", "starting_structure": "a guess, made by putting other elements into another crystal's structure, and relaxing or resizing it with learned potentials"}, "values": {"net_doping_per_cm3": [1e+18, 1e+19, 1e+20, 1e+21], "seebeck_coefficient_microvolt_per_K": {"300 K": [-470, -276, -108, -29], "600 K": [-563, -366, -180, -55], "900 K": [-618, -421, -230, -78]}, "seebeck_coefficient_with_scattering_by_density_of_states_microvolt_per_K": {"300 K": [-418, -227, -72, -1], "600 K": [-508, -311, -130, -17], "900 K": [-559, -362, -172, -37]}, "conductivity_over_relaxation_time_1e18_per_ohm_m_s": {"300 K": [0.07, 0.69, 6.7, 50], "600 K": [0.066, 0.65, 6.3, 48], "900 K": [0.061, 0.61, 5.9, 46]}, "fermi_level_above_the_conduction_band_bottom_eV": {"300 K": [-0.08, -0.01, 0.08, 0.36], "600 K": [-0.21, -0.09, 0.06, 0.35], "900 K": [-0.37, -0.19, 0.01, 0.33]}, "conductivity_mass_in_electron_masses": {"300 K": [0.4, 0.41, 0.42, 0.57], "600 K": [0.43, 0.43, 0.45, 0.59], "900 K": [0.46, 0.47, 0.48, 0.61]}, "seebeck_mass_in_electron_masses": {"300 K": [0.84, 0.84, 0.85, 0.95], "600 K": [0.86, 0.86, 0.87, 0.93], "900 K": [0.88, 0.88, 0.89, 0.91]}, "highest_power_factor_over_relaxation_time_1e10_W_per_m_K2_s": {"300 K": 8.0, "600 K": 22, "900 K": 37}, "doping_at_that_power_factor_per_cm3": {"300 K": 7e+19, "600 K": 2e+20, "900 K": 3e+20}, "seebeck_coefficient_at_that_power_factor_microvolt_per_K": {"300 K": -132, "600 K": -136, "900 K": -148}, "gap_of_these_bands_eV": 2.16}, "ground_state": {"method": "r²SCAN", "program": "dft", "energy_above_hull_meV_per_atom": 0, "magnetic_order": "none"}, "notes_on_the_results": {"notes": ["The bands have a gap of 2.16 eV, against a gap of 2.21 eV without spin–orbit coupling.", "Within 0.3 eV of their bottom, the conduction bands have minima at X (3 valleys). Valleys with a barrier of under 15 meV between them count as one."]}, "run_times": {"this_property": ["r²SCAN+SOC single point with band energies, 3 runs (18 atoms, 4×4×4 k-mesh): from 13 s (bands at 16 k-points) to 23 s (bands at 57 k-points) on 16 vCPUs (AMD EPYC), summing to 49 s.", "BoltzTraP2, band interpolation and Boltzmann transport (18 atoms, 6 bands, 57 irreducible k-points): 4 s on 4 vCPUs (AMD EPYC).", "BoltzTraP2, band interpolation and search for valleys (18 atoms, 6 bands, 57 irreducible k-points): 3 s on 4 vCPUs (AMD EPYC).", "Together these used 14 vCPU-minutes."]}}